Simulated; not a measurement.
{"formula": "Np2Pu3NbN6", "space_group": "C2/m", "property": "magnetic ground state among collinear orders", "method": {"name": "r²SCAN", "program": "dft", "known_error": "On compounds of Ce, Yb and the actinides in our tests, it told rightly whether a magnet has a net moment or is an antiferromagnet in 29 of 41, and gave moments to 30 of 43 that have no magnetic order."}, "notes": ["The moments are spins alone, and a site's is that within a sphere whose radius is about 0.4 of its atom's shortest bond.", "A label such as Pu1 counts that element's sites, in the structure's order.", "The values with spin–orbit coupling rest on a further run, with no atom moved and the spins started along c. All the others leave it out. A small change in an actinide's spin doesn't show that the coupling matters little.", "A partly filled 5f shell has several states in r²SCAN, and a calculation can end in one that is up to 0.1 eV per atom above the lowest, with another gap and another ranking of the magnetic orders. In our tests, r²SCAN's volumes for metals with moments on uranium, plutonium or americium ran from 6% too small to 15% too large.", "The moments on neptunium and plutonium are the spins alone, without the orbital moment, which opposes the spin and is usually as large or larger. The real moments on neptunium and plutonium, and their order, may be quite different, and in many such metals they vanish. With five 5f electrons plutonium's real moment is about 1 μB at most, and with six it is zero, so a larger spin here doesn't mean a larger real moment.", "The fillings of the 5f orbitals in these states weren't compared, so some of the difference between them may not be a coupling of the spins.", "DFT can miss strong correlation in the 5f bands of neptunium and plutonium, so the real states at the Fermi level may be quite different.", "r²SCAN can give a metal moments that are too large, or that the real one lacks, and can choose the wrong order."], "caution": "Some of these results are doubtful; see the notes after them.", "structure": {"cell": {"a": 5.923, "b": 10.247, "c": 5.947, "beta": 109.22}, "sites": [["Np", "4g", 0, 0.1661, 0], ["Pu", "2c", 0, 0, 0.5], ["Pu", "4h", 0, 0.3336, 0.5], ["Nb", "2b", 0, 0.5, 0], ["N", "4i", 0.2657, 0, 0.2301], ["N", "8j", 0.2298, 0.3442, 0.2237]], "relaxed_in": "r²SCAN", "starting_structure": "a calculated one from the Alexandria database"}, "values": {"magnetic_order": "antiferromagnetic", "kind_of_order_is_decided_in_this_method": true, "net_moment_μB_per_formula_unit": 0.0, "site_moments_μB": {"Np": [2.72, -2.72], "Pu1": [4.33, -4.33], "Pu2": [4.29, -4.29], "N1": [0.16, -0.16, 0.06, -0.06], "N2": [0.16, -0.16, 0.05, -0.05]}, "with_spin_orbit": {"sizes_of_spin_moments_μB": {"Np": 2.51, "Pu": 4.07, "N": 0.1}}, "without_it_on_the_same_k_points": {"sizes_of_spin_moments_μB": {"Np": 2.72, "Pu": 4.3, "N": {"from": 0.05, "to": 0.16}}}, "list_of_orders": [{"order": "the ground state's order (spins opposed in none of the Pu2–Pu2 pairs at 3.39 Å, none of the Np–Np pairs at 3.40 Å, none of the Pu1–Pu2 pairs at 3.41 Å, none at 3.43 Å, half of the Np–Pu1 pairs at 3.43 Å, half of the Np–Pu2 pairs at 4.84 Å and half of the Np–Pu1 pairs at 4.85 Å)", "energy_meV_per_magnetic_atom": -19.1}, {"order": "spins opposed in none of the Pu2–Pu2 pairs at 3.39 Å, all of the Np–Np pairs at 3.40 Å, none of the Pu1–Pu2 pairs at 3.41 Å, none at 3.43 Å, half of the Np–Pu1 pairs at 3.43 Å, half of the Np–Pu2 pairs at 4.84 Å and half of the Np–Pu1 pairs at 4.85 Å", "energy_meV_per_magnetic_atom": -16.2}, {"order": "parallel spins", "energy_meV_per_magnetic_atom": 0}, {"order": "spins opposed in none of the Pu2–Pu2 pairs at 3.39 Å, none of the Np–Np pairs at 3.40 Å, all of the Pu1–Pu2 pairs at 3.41 Å, none at 3.43 Å, none of the Np–Pu1 pairs at 3.43 Å, all of the Np–Pu2 pairs at 4.84 Å and all of the Np–Pu1 pairs at 4.85 Å", "energy_meV_per_magnetic_atom": 35}, {"order": "Np opposed to Pu (spins opposed in none of the Pu2–Pu2 pairs at 3.39 Å, none of the Np–Np pairs at 3.40 Å, none of the Pu1–Pu2 pairs at 3.41 Å, none at 3.43 Å, all of the Np–Pu1 pairs at 3.43 Å, all of the Np–Pu2 pairs at 4.84 Å and all of the Np–Pu1 pairs at 4.85 Å)", "energy_meV_per_magnetic_atom": 49}]}, "ground_state": {"method": "r²SCAN", "program": "dft", "energy_above_hull_meV_per_atom": 10}, "notes_on_the_results": {"notes": ["By their coarse meshes of k-points, the list's energies can be several meV off.", "Spins are parallel out to 3.40 Å, and opposed in half of the Np–Pu1 pairs at 3.43 Å and in half of the Np–Pu2 pairs at 3.44 Å. The spins form (001) layers 2.8 Å apart, two up and two down. The pairs that N bridges at over 140° are Np–N–Pu at 4.84 Å (171 to 172°), half opposed.", "This is the lowest state found from 25 collinear starts. The list's distances and energies, per Np or Pu atom, are from rougher runs with fewer k-points, on the structure relaxed from parallel spins. With the two compared states relaxed and with the full k-points, this state lies 29 meV per Np or Pu atom below parallel spins. The list leaves out further states, from +23 up.", "In its magnetic order, a distortion shifts atoms by up to 0.04 Å, which is averaged out in the structure that is given. Before that averaging, Pu1 has 6 N at 2.46 to 2.61 Å."]}}